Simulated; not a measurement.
{"material": "amorphous La₄₈Ba₂₄Al₁₇Ti₁₁ oxide", "family": "optical oxide films and glasses", "design": {"base": "La", "second": "Ba", "second_percent": 24, "third": "Al", "third_percent": 17, "fourth": "Ti", "fourth_percent": 11}, "nominal_atomic_percent": {"Al": 6.98, "Ba": 9.86, "La": 19.71, "O": 58.93, "Ti": 4.52}, "method": "One cell of this glass, which learned potentials quenched from the melt and DFT then relaxed. One cell's values scatter about the glass's. Springs kept the hot anions from pairing. So fast a quench leaves more disorder than a real glass has, and the composition may really crystallise or unmix. VASP then calculated the cells in r²SCAN+rVV10 at one k-point, without spin. A cell counts as relaxed if no force is over 0.15 eV/Å. A learned potential proposes how the ions follow a strain or a field, and directions in which it slides are pinned. That can leave one cell's modulus a fifth too high. The moduli are Voigt's averages, an upper bound. Neighbours are counted within 1.32 times the cation's usual distance to its three nearest anions, and their means are over the cations. The mean bond length averages each kind of bond's median. The formation energy is from the elements' crystals and molecules, whose runs had their own cutoff and k-meshes, with no correction. The electrons' responses are plain r²SCAN's. The spectrum is of independent electrons on a finer mesh, with the empty bands raised by HSE06's shift. Tauc's line is fitted where α is 30,000 to 200,000 per cm, and no gap is given where it ends well below the cells' lowest transitions. The index is at 633 nm, from ε∞ in a finite field, with that spectrum's dispersion.", "check_against_measurements": {"summary": "Against measurements on dense films and bulk glasses of oxides and oxynitrides, this method's mean error, and its root-mean-square error in a change, were: density 1% low and 5% (45 cases); Young's modulus 18% low and 21% (29 cases); index 1% high and 3% (34 cases); dielectric constant κ 3% low and 37% (76 cases); Tauc gap 13% low and 23% (31 cases, and 1 with no value). Over amorphous materials of all sorts, they were 1% high and 2% for 50 bond lengths, and 1% high and 13% for 53 coordination numbers. No formation energy or thermal conductivity was compared.", "properties": {"density": {"bar": "met", "least_change_taken_as_resolved": "12%"}, "Young's modulus": {"bar": "missed, with an error in a change of 21% (23% among films), against a bar of 11% and 64% for predicting no change", "least_change_taken_as_resolved": "26%"}, "refractive index": {"bar": "missed, with an error in a change of 4.1% among films, against a bar of 3.5% and 19% for predicting no change", "least_change_taken_as_resolved": "7%"}, "dielectric constant κ": {"bar": "missed, with an error in a change of 37% (45% among films), against a bar of 15% and 90% for predicting no change", "least_change_taken_as_resolved": "57%"}, "Tauc gap": {"bar": "missed, with an error in a change of 23%, against a bar of 9% and 39% for predicting no change", "least_change_taken_as_resolved": "26%"}, "mean bond length": {"bar": "missed, with an error in a change of 2.7% among films, against a bar of 2% and 22% for predicting no change", "least_change_taken_as_resolved": "4%"}, "mean coordination number": {"bar": "missed, with an error in a change of 13% (15% among films), against a bar of 10% and 69% for predicting no change", "least_change_taken_as_resolved": "17%"}}}, "known_limit": "In the comparison with measurements, five of nine films with much La or Zr had a calculated κ of 1.6 to 1.8 times the measured one, though two of LaLuO₃ had a third too little. So a rise in κ that comes from adding either may not be real.", "atoms_in_the_cell": {"Al": 7, "Ba": 10, "La": 19, "O": 57, "Ti": 4}, "density_g_per_cm3": 5.33, "youngs_modulus_gpa": 51.328, "mean_coordination": 5.975, "mean_bond_length_angstrom": 2.45, "formation_energy_ev_per_atom": -3.432, "static_dielectric_constant": 19.514, "refractive_index": 1.946, "tauc_gap_ev": 4.997, "bulk_modulus_gpa": 59.359, "shear_modulus_gpa": 18.928, "electronic_dielectric_constant": 3.679, "hse06_gap_between_levels_at_gamma_ev": 4.812, "failures": [], "structure_from_the_learned_potential": {"cubic_cell_side_angstrom": 11.828, "positions_angstrom": {"Al": [[1.669, 2.051, 7.798], [11.565, 10.482, 5.402], [4.294, 0.581, 0.627], [7.517, 7.236, 6.53], [2.641, 8.951, 5.984], [6.271, 1.978, 11.175], [2.791, 6.954, 0.935]], "Ba": [[9.478, 4.795, 4.225], [9.547, 1.213, 5.793], [4.828, 6.476, 3.954], [10.416, 0.006, 9.462], [2.166, 5.25, 6.418], [8.801, 6.031, 0.96], [5.352, 4.938, 0.652], [5.904, 1.099, 6.89], [0.626, 7.779, 3.414], [8.142, 10.158, 7.392]], "La": [[4.581, 7.61, 9.178], [8.644, 8.714, 3.422], [5.793, 10.392, 4.453], [8.134, 11.13, 0.589], [5.844, 8.66, 0.827], [8.2, 7.82, 9.841], [0.166, 8.807, 8.135], [2.898, 11.108, 8.814], [8.527, 3.137, 9.206], [2.862, 0.501, 4.156], [6.862, 1.905, 2.986], [1.087, 1.962, 10.912], [1.134, 4.2, 1.922], [2.459, 10.087, 0.423], [1.64, 5.558, 10.135], [4.397, 3.408, 8.927], [9.756, 2.605, 0.869], [11.254, 0.044, 2.505], [11.135, 8.984, 11.811]], "O": [[5.391, 10.766, 8.194], [7.205, 5.792, 5.605], [8.811, 8.67, 0.468], [10.243, 8.957, 9.597], [6.326, 7.138, 10.935], [4.368, 9.698, 10.397], [0.413, 4.766, 4.444], [6.638, 7.071, 2.201], [9.744, 4.27, 7.238], [3.548, 10.291, 5.313], [3.015, 0.438, 11.185], [10.788, 4.566, 1.423], [1.006, 0.726, 8.739], [5.145, 0.807, 4.265], [0.128, 6.324, 8.178], [5.24, 2.068, 0.828], [7.94, 1.545, 11.366], [0.785, 2.632, 6.428], [0.622, 9.94, 1.775], [10.744, 10.628, 6.96], [2.045, 3.947, 11.622], [1.896, 2.573, 3.624], [3.495, 6.63, 11.177], [10.743, 2.477, 3.898], [1.075, 7.162, 0.552], [3.615, 8.382, 1.593], [0.227, 1.899, 1.214], [0.878, 9.181, 5.734], [6.643, 7.638, 7.996], [5.659, 11.331, 0.16], [9.208, 7.208, 7.183], [4.719, 4.326, 5.565], [7.485, 11.489, 5.433], [7.407, 10.241, 10.097], [6.928, 10.082, 2.448], [2.691, 8.909, 7.776], [8.535, 1.197, 8.1], [1.129, 9.82, 10.153], [2.898, 7.401, 5.251], [1.88, 3.4, 8.929], [7.77, 3.75, 1.984], [10.553, 2.49, 10.417], [5.526, 1.074, 9.819], [7.379, 2.945, 5.053], [6.196, 3.609, 10.499], [7.249, 8.539, 5.381], [9.367, 5.661, 9.646], [10.425, 11.212, 0.223], [3.343, 1.522, 7.541], [0.501, 0.089, 4.712], [6.435, 3.627, 7.732], [10.475, 10.01, 4.088], [3.559, 5.573, 8.651], [8.847, 0.778, 2.339], [3.431, 11.69, 1.978], [3.087, 5.686, 2.111], [9.989, 7.028, 3.065]], "Ti": [[6.427, 4.182, 6.009], [10.154, 5.803, 8.007], [5.754, 10.974, 9.985], [0.472, 2.953, 4.663]]}}, "structure_relaxed_by_dft": {"cubic_cell_side_angstrom": 11.823, "positions_angstrom": {"Al": [[1.696, 2.074, 7.786], [11.598, 10.488, 5.422], [4.277, 0.607, 0.607], [7.532, 7.203, 6.509], [2.647, 8.968, 6.007], [6.281, 1.983, 11.143], [2.745, 6.988, 0.961]], "Ba": [[9.473, 4.774, 4.209], [9.529, 1.164, 5.74], [4.816, 6.421, 3.961], [10.437, 0.002, 9.47], [2.17, 5.279, 6.437], [8.704, 6.022, 1.0], [5.222, 4.906, 0.603], [5.91, 1.046, 6.881], [0.645, 7.752, 3.437], [8.161, 10.132, 7.411]], "La": [[4.599, 7.663, 9.158], [8.683, 8.802, 3.438], [5.766, 10.334, 4.479], [8.127, 11.096, 0.576], [5.774, 8.626, 0.818], [8.195, 7.782, 9.84], [0.164, 8.809, 8.155], [2.901, 11.121, 8.804], [8.537, 3.116, 9.172], [2.884, 0.541, 4.166], [6.859, 1.842, 2.946], [1.102, 2.006, 10.885], [1.108, 4.213, 1.914], [2.44, 10.11, 0.425], [1.685, 5.583, 10.128], [4.444, 3.431, 8.864], [9.751, 2.601, 0.861], [11.284, 0.051, 2.506], [11.111, 8.963, 0.003]], "O": [[5.372, 10.709, 8.215], [7.195, 5.754, 5.603], [8.791, 8.669, 0.505], [10.214, 8.959, 9.599], [6.315, 7.148, 10.898], [4.338, 9.708, 10.439], [0.409, 4.807, 4.43], [6.494, 6.946, 2.116], [9.768, 4.251, 7.21], [3.53, 10.346, 5.377], [3.019, 0.461, 11.139], [10.746, 4.569, 1.448], [1.011, 0.756, 8.72], [5.159, 0.777, 4.269], [0.138, 6.337, 8.197], [5.235, 2.083, 0.789], [7.944, 1.529, 11.349], [0.829, 2.683, 6.419], [0.61, 9.923, 1.781], [10.76, 10.626, 6.973], [2.119, 3.966, 11.622], [1.92, 2.633, 3.623], [3.489, 6.723, 11.208], [10.768, 2.479, 3.895], [1.032, 7.148, 0.551], [3.546, 8.415, 1.644], [0.237, 1.914, 1.192], [0.885, 9.16, 5.742], [6.666, 7.629, 7.973], [5.648, 11.353, 0.162], [9.224, 7.177, 7.155], [4.693, 4.283, 5.664], [7.488, 11.412, 5.418], [7.383, 10.21, 10.115], [6.862, 10.047, 2.446], [2.681, 8.91, 7.8], [8.548, 1.15, 8.076], [1.101, 9.847, 10.168], [2.959, 7.431, 5.265], [1.915, 3.43, 8.905], [7.771, 3.706, 1.983], [10.565, 2.498, 10.408], [5.548, 1.074, 9.786], [7.351, 2.894, 5.015], [6.22, 3.61, 10.463], [7.26, 8.491, 5.347], [9.355, 5.631, 9.612], [10.417, 11.192, 0.251], [3.363, 1.525, 7.531], [0.549, 0.092, 4.737], [6.512, 3.565, 7.706], [10.487, 10.066, 4.113], [3.605, 5.604, 8.681], [8.876, 0.741, 2.342], [3.381, 11.749, 1.956], [3.023, 5.714, 2.134], [9.949, 7.06, 3.091]], "Ti": [[6.431, 4.136, 5.994], [10.164, 5.783, 7.989], [5.745, 10.973, 9.997], [0.49, 2.994, 4.664]]}}, "run_times": ["melt and quench on the learned potential PET-MAD-S 1.6 (with VASP's single points, to correct its pressure), 6 runs (97 to 102 atoms): 4,691 to 7,178 s each on 4 vCPUs (AMD EPYC, Intel Xeon).", "r²SCAN+rVV10 relaxation in VASP, 6 runs (97 to 102 atoms): 691 to 4,965 s each on 16 vCPUs (AMD EPYC, Intel Xeon).", "r²SCAN response to a field in VASP, 4 runs (97 to 102 atoms): 3,032 to 5,124 s each on 16 vCPUs (AMD EPYC).", "r²SCAN+rVV10 force constants in VASP, 4 runs (97 to 102 atoms): 1,294 to 2,365 s each on 16 vCPUs (AMD EPYC, Intel Xeon).", "r²SCAN+rVV10 elastic constants in VASP, 6 runs (97 to 102 atoms): 1,716 to 3,848 s each on 16 vCPUs (AMD EPYC, Intel Xeon).", "HSE06 levels in VASP, 4 runs (97 to 102 atoms): 331 to 604 s each on 16 vCPUs (AMD EPYC, Intel Xeon).", "r²SCAN optical spectrum in VASP, 4 runs (97 to 102 atoms): 1,351 to 1,920 s each on 16 vCPUs (AMD EPYC, Intel Xeon)."]}